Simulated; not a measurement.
{"formula": "VSi2O6", "space_group": "Pbca", "property": "orbital make-up of the electronic states", "method": {"name": "r²SCAN+U (U = 1 eV on V), with Löwdin's projections of the states", "program": "our DFT code", "known_error": "In our tests on eleven compounds of Cr to Ni, VASP's U, which acts on other orbitals than our DFT code's, gave the d states 1 to 9 points more of the valence edge, in one made the lowest empty state another band's, and moved the d states' centre up by up to 0.4 eV and the anion's p down by up to 0.6 in the five where those were compared, while another choice of orbitals often changes a share by 10 to 60% of itself."}, "notes": ["Our DFT code projects the states on free atoms' orbitals, made orthogonal by Löwdin's method, and our own script averages over energy, so counts and shares are approximate.", "A shell's centre is the mean energy of the middle 80% of its filled states, over all its element's atoms, and its marks are the means around their 10% and 90% points. Its count includes its share of the bonds, so a formally empty shell has one too.", "What a shell has below the lowest energy that is counted, as in the 2s bands of N, O and F, is left out, so its count can be short.", "Energies are from the valence-band top, and states are counted down to −12 eV. A shell may have gaps between its marks, so its centre is a mean and needn't be a level. Weight in a distant band can pull a mark far out, and the centre too.", "The U lowers the filled states of the shell that it acts on and raises the empty ones, so these figures depend on its size.", "The shares of the highest filled and the lowest empty state are means over any states that are degenerate with them. Those within 0.3 eV can differ, since a flatter band nearby can outweigh that state.", "The rest of the states lies in shells that aren't named, such as most elements' outer s, or in no orbital, as between the atoms. Most metals' empty p shells aren't projected on, so their neighbours' counts and shares take in part of that weight.", "The remaining notes are on the crystal's structure and ground state.", "r²SCAN+U can choose the wrong magnetic order, or give one to a crystal that really has none.", "A U can give moments to a compound with one d electron that really has none, as it does the metal SrVO₃, and VO₂, whose ions really pair."], "caution": "The crystal's structure or ground state is in some doubt; see the notes after the results.", "structure": {"cell": {"a": 5.276, "b": 17.755, "c": 8.67}, "sites": [["V", "8c", 0.1183, 0.1254, 0.1475], ["Si", "8c", 0.0534, 0.7241, 0.6632], ["Si", "8c", 0.2109, 0.0244, 0.8342], ["O", "8c", 0.0128, 0.6938, 0.4906], ["O", "8c", 0.0435, 0.5552, 0.7456], ["O", "8c", 0.0693, 0.6825, 0.1796], ["O", "8c", 0.1821, 0.1952, 0.7343], ["O", "8c", 0.2071, 0.5677, 0.3211], ["O", "8c", 0.2195, 0.0569, 0.0095]], "relaxed_in": "r²SCAN+U (U = 1 eV on V)", "starting_structure": "a calculated one from the Alexandria database"}, "values": {"filled_shells": {"V 3d": {"electrons_per_atom": 2.9, "centre_eV": -3.71, "lower_mark_eV": -6.7, "upper_mark_eV": -0.1}, "Si 3p": {"electrons_per_atom": 0.9, "centre_eV": -5.84, "lower_mark_eV": -7.7, "upper_mark_eV": -3.1}, "O 2p": {"electrons_per_atom": 5.1, "centre_eV": -4.08, "lower_mark_eV": -7.3, "upper_mark_eV": -1.9}}, "shares_within_0.3_eV_of_the_valence_band_top_percent": {"V 3d": 61, "O 2p": 35, "Si 3p": 1, "the rest": 2}, "shares_within_0.3_eV_of_the_conduction_band_bottom_percent": {"V 3d": 78, "O 2p": 18, "Si 3p": 1, "the rest": 3}, "shares_of_the_highest_filled_state_percent": {"V 3d": 60, "O 2p": 37, "Si 3p": 1, "the rest": 2}, "shares_of_the_lowest_empty_state_percent": {"V 3d": 81, "O 2p": 15, "Si 3p": 2, "the rest": 2}, "other_spins_edge_below_the_valence_band_top_eV": 1.33, "other_spins_edge_above_the_conduction_band_bottom_eV": 0.82, "top_and_bottom_have_opposite_spins": false}, "ground_state": {"method": "r²SCAN+U", "program": "our DFT code", "energy_above_hull_meV_per_atom": 68, "magnetic_order": "ferromagnetic"}, "notes_on_the_results": {"notes": ["The remaining notes are on the crystal's structure and ground state.", "Another structure of this formula, one from the Materials Project in space group P-1, lies 8 meV per atom below the crystal.", "The electrons with a U may settle in several states, and this is the lowest that a search found in this cell."]}, "run_times": {"this_property": ["Our DFT code, r²SCAN+U single point with density of states (72 atoms, 45 k-points, 308-point k-mesh for the density of states, spin-polarised): 6.9 min on 16 vCPUs (AMD EPYC)."]}}